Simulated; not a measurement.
{"formula": "SnF4", "space_group": "I4/mmm", "property": "large polarons", "method": {"name": "r²SCAN+rVV10, by Fröhlich's model and Feynman's solution of it, from the band masses, the Born charges and the vibrations at Γ, with the response to a field in r²SCAN", "program": "dft", "known_error": "In our tests on six simple semiconductors and halides, the electrons' coupling lay within 20% of the value that follows from measurements in five (listed by Devreese, arXiv:cond-mat/0004497) and was half of it in CuCl (whose measured phonon we took from memory), and holes, edges of d or f bands and compounds of Pb, Bi or Po weren't tested."}, "notes": ["Spin–orbit coupling is left out. Where the edge is made of the p, d or f levels of Sn, it can change a mass severalfold, and the other values change with the mass.", "Masses are in electron masses, at the polar phonons' energy from each band edge, and α is the Fröhlich coupling. The model leaves out short-range forces, which can trap a carrier whatever its α.", "Here k is in the reciprocal vectors of the cell that is given.", "The remaining notes are on the crystal's structure and ground state.", "The gap of a halide in r²SCAN+rVV10 is typically 25 to 35% too narrow, by our tests."], "caution": "Some of these results are doubtful; see the notes after them.", "structure": {"cell": {"a": 4.062, "c": 7.671}, "sites": [["Sn", "2a", 0, 0, 0], ["F", "4c", 0, 0.5, 0], ["F", "4e", 0, 0, 0.2462]], "relaxed_in": "r²SCAN+rVV10", "starting_structure": "a measured one from the Crystallography Open Database"}, "values": {"electron_frohlich_coupling": 3.98, "electron_polaron_binding_meV": 185, "electron_polaron_mass_m_e": 1.4, "hole_frohlich_coupling": 10.9, "hole_polaron_binding_meV": null, "hole_polaron_mass_m_e": null, "mean_longitudinal_polar_phonon_meV": 44}, "ground_state": {"method": "r²SCAN+rVV10", "program": "dft", "energy_above_hull_meV_per_atom": 0, "magnetic_order": "none"}, "notes_on_the_results": {"notes": ["ε∞ is 2.37 and ε₀ is 8.41, and 1/ε∞ − 1/ε₀, as a mean over directions, is 0.294. The longitudinal polar modes that screen most lie between 26 and 87 meV. One mean stands for them only roughly.", "Electrons, at Γ: the conductivity mass is 0.56, and α uses ⟨√m⟩² = 0.56. Summed over the polar modes, α is 3.98, and with a mean phonon of 44 meV the length √(ħ/2mω) is 12.4 Å. The polaron is bound by 185 meV, and its mass is 1.4.", "Holes, at the zone-boundary point k = (0.5, 0.5, 0): the conductivity mass is 3.2, and α uses ⟨√m⟩² = 4.3. Summed over the polar modes, α is 10.87, and with a mean phonon of 44 meV the length √(ħ/2mω) is 4.5 Å. The polaron is bound by 678 meV, and its mass is 2600. With the band's anisotropy, the coupling is taken to add to the polaron's mass as α = 15.11 would in a round band. By direction and band, the masses run from about 1.4 to 14 or more, so one mass stands for them only roughly. The polaron's binding and mass count as no value, since so strongly coupled a carrier may well trap itself and hop, which a large polaron's model doesn't describe.", "The remaining notes are on the crystal's structure and ground state.", "Learned potentials relaxed some other structures of this formula and put them higher, and DFT didn't calculate them, so one may still be lower."]}, "run_times": {"this_property": ["r²SCAN+rVV10 finite-difference Γ-point phonons with their ground state (5 atoms, 128 k-points): 2.1 min on 4 vCPUs (AMD EPYC).", "r²SCAN DFPT permittivity and Born charges with their ground state (5 atoms, 128 k-points): 18 s on 4 vCPUs (AMD EPYC).", "r²SCAN+rVV10 single point with band energies, 2 runs (5 atoms, 128 k-points): 5 s (bands at 49 k-points) and 5 s (bands at 42 k-points) on 4 vCPUs (AMD EPYC).", "Together these used 10 vCPU-minutes."]}}